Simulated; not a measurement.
{"formula": "Ho2MgGe2", "space_group": "P4/mbm", "property": "plasma frequency and Fermi velocity", "method": {"name": "r²SCAN", "program": "Our DFT code and BoltzTraP2 26.3.1", "known_error": "In our tests on 28 metals, its plasma frequencies missed the measured ones by 13% in the median and were mostly too high, most of all in the magnets Fe and FeSn, at 1.7 and 2.6 times the measured."}, "notes": ["BoltzTraP2 interpolated the bands from 240 irreducible k-points. The sums over the Fermi surface are at 300 K, without spin–orbit coupling. The plasma frequency is Drude's, unscreened. All electrons are taken to have one mean free path λ, which isn't calculated. Correlations that make electrons heavier are left out.", "The remaining notes are on the crystal's structure and ground state.", "Ho is calculated as trivalent, with its 4f electrons held in the core, so their moment and levels are left out. Its PAW file is pslibrary's, regenerated with an added f projector that was set by agreement with VASP."], "structure": {"cell": {"a": 7.206, "c": 4.207}, "sites": [["Ho", "4g", 0.1776, 0.6776, 0], ["Mg", "2b", 0, 0, 0.5], ["Ge", "4h", 0.3767, 0.8767, 0.5]], "relaxed_in": "r²SCAN", "starting_structure": "a calculated one from the Materials Project"}, "values": {"plasma_frequency_eV": 2.71, "rms_fermi_velocity_1e5_m_per_s": 5.05, "resistivity_times_mean_free_path_1e-16_ohm_m2": 35.1, "lowest_plasma_frequency_eV": 2.37, "highest_plasma_frequency_eV": 3.29, "resistivity_times_mean_free_path_along_best_axis_1e-16_ohm_m2": 23.6, "resistivity_times_mean_free_path_along_worst_axis_1e-16_ohm_m2": 46.2}, "ground_state": {"method": "r²SCAN", "program": "our DFT code", "energy_above_hull_meV_per_atom": 0, "magnetic_order_without_4f_moments": "none"}, "notes_on_the_results": {"notes": ["The plasma frequency is 2.37 eV in the ab plane and 3.29 along c, with a root mean square of 2.71. On their own k-mesh, these sums have 0.24 states per eV and atom at the Fermi level.", "The resistivity times λ is 46.2 × 10⁻¹⁶ Ω m² in the ab plane and 23.6 along c, with a harmonic mean of 35.1."]}, "run_times": {"this_property": ["Our DFT code, r²SCAN single point with band energies (10 atoms, 192 k-points, bands at 48 k-points): 25 s on 4 vCPUs (AMD EPYC).", "Our DFT code, r²SCAN single point with band energies, 4 runs (10 atoms, 192 k-points): from 12 s (bands at 240 k-points) to 15 s (bands at 320 k-points) on 16 vCPUs (AMD EPYC), summing to 53 s.", "BoltzTraP2, band interpolation and Boltzmann transport, 3 runs (10 atoms, 5 bands): from 3 s (48 irreducible k-points) to 4 s (240 irreducible k-points) on 4 vCPUs (AMD EPYC), summing to 10 s.", "Together these used 16 vCPU-minutes."]}}